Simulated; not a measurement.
{"formula": "C4H8CuF2N2O2", "space_group": "P2_1/c", "property": "band gap", "method": {"name": "HSE06, without phonons or spin–orbit coupling", "program": "dft", "known_error": "In our tests on nine magnetic oxides of copper, HSE06's gap was always wider than the measured one, by 1.4 eV on average."}, "notes": ["HSE06's band edges were sought on its k-mesh, at points where the ground state's bands lie at or near their edges, and where its own levels pointed to a narrower gap. So a place that symmetry doesn't fix is usually taken from those bands, and is only rough.", "Excitations within a partly filled d shell can absorb light far below this gap.", "Coordinates of k are in the reciprocal axes of the conventional cell.", "The remaining notes are on the crystal's structure and ground state.", "r²SCAN binds monovalent Cu in oxides too weakly against divalent Cu and the metal, by about 0.1 eV for each Cu atom in our test against measurement. So it makes Cu₂O unstable against CuO and Cu, though the real one is stable.", "r²SCAN+rVV10 can choose the wrong magnetic order, or give one to a crystal that really has none."], "caution": "The crystal's structure or ground state is in some doubt; see the notes after the results.", "structure": {"cell": {"a": 7.511, "b": 7.39, "c": 6.753, "beta": 114.87}, "sites": [["N", "4e", 0.3212, 0.0335, 1.0089], ["H", "4e", 0.0483, 0.1152, 0.3652], ["H", "4e", 0.1051, 0.5908, 0.89], ["H", "4e", 0.2496, 0.1807, 0.7247], ["H", "4e", 0.4274, 0.6195, 0.7913], ["Cu", "2a", 0, 0, 0], ["C", "4e", 0.3614, 0.0993, 0.8481], ["C", "4e", 0.4601, 0.5659, 0.6607], ["O", "4e", 0.1173, 0.0219, 0.3172], ["F", "4e", 0.0594, 0.7426, 0.034]], "relaxed_in": "r²SCAN+rVV10", "starting_structure": "a measured one from the Crystallography Open Database"}, "values": {"band_gap_eV": 3.86, "gap_type": "indirect", "valence_top_at": "Γ", "conduction_bottom_at": "zone-boundary point k = (0.5, 0, 0)", "least_direct_gap_eV": 3.94, "least_direct_gap_at": "near k = (0.01, 0, 0.23)", "sizes_of_the_largest_moments_within_atomic_spheres_μB": {"Cu": 0.81}}, "measured": ["Measured: ordered moment 0.6 μB (for Cu, at 0.3 K, by neutron diffraction, on a deuterated crystal)."], "ground_state": {"method": "r²SCAN+rVV10", "program": "dft", "energy_above_hull_meV_per_atom": 206, "band_gap_eV": 1.12, "magnetic_order": "antiferromagnetic"}, "notes_on_the_results": {"notes": ["The remaining notes are on the crystal's structure and ground state.", "Its volume ends 8% smaller than in the measured structure from which it began. The calculation leaves out thermal and zero-point expansion.", "Started from a learned potential's guess instead, DFT relaxes the crystal into another form, with space group P2_1/c and 8.69 Å³ per atom, which is 6 meV per atom lower, and which the energy above the hull doesn't count."]}, "run_times": {"this_property": ["HSE06 single point with band energies (38 atoms, 3×3×3 k-mesh, bands at 9 k-points, spin-polarised): 80 s on 16 vCPUs (AMD EPYC)."]}}